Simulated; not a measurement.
{"formula": "CuAsOSe", "space_group": "P2_1", "property": "band gap under pressure", "method": {"name": "r²SCAN, from cells of slightly less and more volume with the shape and atoms relaxed, at 0 K", "program": "dft", "known_error": "In our tests of r²SCAN on nine mostly stiff crystals without moments, the gap's dE/d ln V was on average 1.0 eV from the measured one and its dE/dP 7 meV per GPa, though a soft crystal's error per GPa can be many times that."}, "notes": ["The remaining notes are on the crystal's structure and ground state.", "r²SCAN puts Cu's and Ag's filled d levels too high, so such a compound's gap is typically 0.6 to 1.1 eV too narrow, and can close."], "caution": "The crystal's structure or ground state is in some doubt; see the notes after the results.", "values": {"gap_slope_with_pressure_meV_per_GPa": -57.5, "gap_slope_with_log_volume_eV": 1.27, "least_direct_gap_slope_with_log_volume_eV": 1.14, "hydrostatic_bulk_modulus_GPa": 22.1}, "structure": {"cell": {"a": 6.428, "b": 4.37, "c": 10.616, "beta": 89.7}, "sites": [["Cu", "2a", 0.028, 0, 0.0753], ["Cu", "2a", 0.3506, 0.764, 0.9642], ["As", "2a", 0.1614, 0.368, 0.4606], ["As", "2a", 0.3985, 0.1249, 0.707], ["O", "2a", 0.0958, 0.973, 0.4816], ["O", "2a", 0.3003, 0.4248, 0.6058], ["Se", "2a", 0.0804, 1.0129, 0.8377], ["Se", "2a", 0.4117, 0.9856, 0.1618]], "relaxed_in": "r²SCAN", "starting_structure": "a calculated one from the Open Quantum Materials Database"}, "ground_state": {"method": "r²SCAN", "program": "dft", "energy_above_hull_meV_per_atom": 83, "band_gap_eV": 0.93, "magnetic_order": "none"}, "notes_on_the_results": {"notes": ["With 2% less and more volume (steps of 0.02 in ln V), and the shape and atoms relaxed, the pressure changes by +0.49 and −0.39 GPa, which is a bulk modulus of 22.1 GPa. Each 1% of volume changes a by 0.10%, b by 0.26% and c by 0.63%, and the angles too.", "The r²SCAN gap changes by −24 meV when squeezed and by +27 meV when stretched, so dE/d ln V is 1.27 eV and dE/dP is −57.5 meV per GPa.", "The least direct gap changes by −22 meV when squeezed and by +23 meV when stretched, so its dE/d ln V is 1.14 eV and its dE/dP is −51.6 meV per GPa.", "The remaining notes are on the crystal's structure and ground state.", "The crystal's relaxation moved far from the starting structure."]}, "run_times": {"this_property": ["r²SCAN relaxation in a fixed cell, 9 runs (16 atoms, 126 k-points): from 42 s (3 steps) to 1.7 min (5 steps) on 16 vCPUs (Intel Xeon), summing to 11 min.", "r²SCAN single point with band energies, 3 runs (16 atoms, 80 k-points, bands at 49 k-points): 17 to 23 s each on 16 vCPUs (Intel Xeon), summing to 60 s.", "Together these used 3.1 vCPU-hours."]}}